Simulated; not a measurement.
{"title": "PH₃(g) + H* → PH₂* + H₂(g), at a surface Si atom at a step's edge on H-covered Si(001)-2×1 with unrebonded SB steps", "sort": "exchange with a surface group", "process": "epitaxy on Si from the vapour, or its doping, pretreatment or contamination", "equation": "PH₃(g) + H* → PH₂* + H₂(g)", "surface": "H-covered Si(001)-2×1 with unrebonded SB steps: a strip of the top layer, three dimers long, that repeats every eight surface spacings. The steps cross its dimer rows, and each atom of their edges keeps a dangling bond. Each dangling bond bears H. The site is a surface Si atom at a step's edge. In the equation, * marks a group on the surface.", "molecules": ["phosphine"], "series": [{"series": "exchange with a surface group, as the face changes (reaction: PH₃(g) + H* → PH₂* + H₂(g); crystal: Si; cover of the other sites: H)", "what_changes": "the face", "here": "(001)-2×1 with unrebonded SB steps, at a surface Si atom at a step's edge"}, {"series": "exchange with a surface group, as the reaction changes (crystal: Si; face: (001)-2×1 with unrebonded SB steps; cover of the other sites: H; at a surface Si atom at a step's edge)", "what_changes": "the reaction", "here": "PH₃(g) + H* → PH₂* + H₂(g)"}], "method": {"slab": "The slab has 7 atomic layers, and was built at the bulk's r²SCAN+rVV10 lattice constants. Its lowest two layers are held, as is the underside's ending of H. The top's reconstruction and cover were chosen, and weren't tested against others. For this record DFT relaxed all but the 128 held atoms of the slab's 304 (Si₂₀₄H₁₀₀), in a periodic cell of 15.37 by 30.75 Å at 90° (4.73 nm²) that is 25 Å high.", "dft": "Plane-wave PAW DFT in our DFT code, with a cutoff of 510 eV (around which the plane waves fade out), the single k-point (0.25, 0.25), Gaussian smearing of 0.02 eV and a dipole correction. Each gas is one molecule in a box, at the same cutoff. Structures were converged on r²SCAN+rVV10's own forces, to 0.03 eV/Å unless a doubt says otherwise, by our optimiser, in which a learned potential only chooses the next point. Each energy is then a single point with a search for lower electronic states, magnetic ones included. The values in HSE06-D3(BJ), rev-vdW-DF2, RPBE and ωB97M-V are such single points on r²SCAN+rVV10's structures, and not those methods' own minima or saddles. RPBE has no dispersion term, so can put a state that dispersion binds, as it does a large adsorbed molecule, far too high.", "search": "Paths were searched with the potential PET-MAD (PET-MAD-S 1.6, learned from r²SCAN without spin), with D3(BJ) added. From 1 choice of reacting atoms it relaxed 112 poses with the bonds half made, tried to climb from 20 of them to saddles, and drove the bonds from 10 other starts, and found 27 paths, repeats included. 6 of the lowest paths were then tried in DFT. The record gives one that runs downhill from the gas if there is one, and otherwise the lowest, preferring those without side reactions. Each saddle has a negative curvature in DFT, and was followed down on both sides. A lower path, or another reaction altogether, may exist. Any barrier between the gas and the path's start wasn't searched for in DFT.", "clusters": "A value “on a cluster” is the slab's in ωB97M-V, plus the named method's less ωB97M-V's on H13PSi4, which is cut from each structure around the reacting atoms, with H on its 8 cut bonds. A gas is its own cluster. Those runs are our DFT code's, all-electron and scalar-relativistic, with the functionals in x2c-TZVPPall with added diffuse functions, and with no counterpoise correction. CCSD(T) is on restricted Hartree–Fock orbitals, with a frozen core and frozen natural orbitals, in x2c-TZVPPall, and MP2 adds the step to x2c-QZVPPall with diffuse functions, without extrapolating. Whatever the cluster leaves out, such as most of a molecule's binding by dispersion, stays the hybrid's. As a test of the cut, the change from r²SCAN+rVV10 to ωB97M-V in the barrier differs by 0.02 eV between cluster and slab, or 1% of that value.", "zero_point_terms": "They are harmonic, from the vibrations of 10 atoms at and around the reacting bonds, with all the others held. Each is for r²SCAN+rVV10's own states, and needn't suit a method whose value is between others.", "warnings": "The optimiser's points go through the program's interface for dynamics, which can warn of a trajectory's energy whenever the search jumps to an unrelated structure. A real change of electronic state at a given structure shows against its single point, and is then listed as a doubt."}, "known_errors": ["This sort of step hasn't been checked against measurements. Where 17 of our saddles' energies from the gas were set against experiments, mostly for small molecules on silicon and metals, r²SCAN+rVV10 was off by 0.38 eV on average (70% of their mean size), and too low in 16. On the same structures the error was 0.30 eV (55%) in rev-vdW-DF2, 0.28 eV (51%) in RPBE.", "In 94 random steps of this kind, a second search with two to four times the tries found a path more than 0.1 eV lower, or one with no barrier, in 6, where barriers averaged 1.0 eV. Six slower ones hadn't ended, and neither search can find a mechanism that wasn't among its routes.", "On our structures, mostly of non-metals, VASP's single points repeated 133 of r²SCAN+rVV10's barriers to 0.008 eV on average (1% of their mean size), and 159 reaction energies to 0.012 eV (1%). A finer k-mesh moved such values by under 0.01 eV on average (under 1%), and by 0.17 eV at most.", "Energies are electronic ones, extrapolated to no smearing, with no zero-point, thermal or entropy terms and no spin–orbit coupling. They hold for this slab and coverage, and the slab's size wasn't varied for this case."], "reacting_bonds": {"site_and_mechanism": "the two bonds swap partners", "bonds_to_form": ["P305–Si27", "H306–H303"], "bonds_to_break": ["P305–H306", "Si27–H303"]}, "outcome": "One saddle was found on the path.", "values": [{"quantity": "barrier", "definition": "The energy of the saddle less that of the path's start.", "eV": {"r²SCAN+rVV10": 2.19, "CCSD(T) on a cluster": 2.6, "HSE06-D3(BJ)": 2.18, "rev-vdW-DF2": 2.15, "RPBE": 2.37, "ωB97M-V": 2.62}, "agreement": "The slab's 4 methods with dispersion span 0.47 eV, or 21% of r²SCAN+rVV10's value.", "zero_point_term_to_add_eV": {"r²SCAN+rVV10": -0.06}}, {"quantity": "saddle's energy from the gas", "definition": "The energy of the saddle less that of the reactants apart. It's negative where the saddle lies below the gas's level.", "eV": {"r²SCAN+rVV10": 1.98, "CCSD(T) on a cluster": 2.34, "HSE06-D3(BJ)": 1.89, "rev-vdW-DF2": 1.93, "RPBE": 2.49, "ωB97M-V": 2.35}, "agreement": "The slab's 4 methods with dispersion agree on the sign, and span 0.46 eV, or 23% of r²SCAN+rVV10's value. RPBE, without dispersion, has the same sign as r²SCAN+rVV10.", "zero_point_term_to_add_eV": {"r²SCAN+rVV10": -0.03}}, {"quantity": "reverse barrier", "definition": "The energy of the saddle less that of the path's end.", "eV": {"r²SCAN+rVV10": 2.11, "CCSD(T) on a cluster": 2.48, "HSE06-D3(BJ)": 2.16, "rev-vdW-DF2": 2.08, "RPBE": 2.11, "ωB97M-V": 2.47}, "agreement": "The slab's 4 methods with dispersion span 0.39 eV, or 18% of r²SCAN+rVV10's value.", "zero_point_term_to_add_eV": {"r²SCAN+rVV10": 0.0}}, {"quantity": "largest rise", "definition": "Each method's own largest rise from one state to a later one, between the reactants and the products, among the states that it calculated. In r²SCAN+rVV10 it's from the path's start to the saddle.", "eV": {"r²SCAN+rVV10": 2.19, "CCSD(T) on a cluster": 2.6, "HSE06-D3(BJ)": 2.18, "rev-vdW-DF2": 2.15, "RPBE": 2.49, "ωB97M-V": 2.62}, "agreement": "The slab's 4 methods with dispersion span 0.47 eV, or 21% of r²SCAN+rVV10's value.", "zero_point_term_to_add_eV": {"r²SCAN+rVV10": -0.06}}, {"quantity": "adsorption energy", "definition": "The energy of the path's start less that of the reactants apart. It's negative where the gas binds, before it reacts. Only places near the reacting sites were searched.", "eV": {"r²SCAN+rVV10": -0.21, "CCSD(T) on a cluster": -0.26, "HSE06-D3(BJ)": -0.3, "rev-vdW-DF2": -0.22, "RPBE": 0.12, "ωB97M-V": -0.27}, "agreement": "The slab's 4 methods with dispersion agree on the sign, and span 0.09 eV, or 43% of r²SCAN+rVV10's value. RPBE, without dispersion, has the opposite sign to r²SCAN+rVV10.", "zero_point_term_to_add_eV": {"r²SCAN+rVV10": 0.03}}, {"quantity": "reaction energy", "definition": "The energy of the products apart less that of the reactants apart. It's negative where the step releases energy. The surface after was relaxed from this path's end, and may not be in its lowest form.", "eV": {"r²SCAN+rVV10": -0.11, "CCSD(T) on a cluster": -0.09, "HSE06-D3(BJ)": -0.22, "rev-vdW-DF2": -0.12, "RPBE": 0.29, "ωB97M-V": -0.06}, "agreement": "The slab's 4 methods with dispersion agree on the sign, and span 0.16 eV, or 145% of r²SCAN+rVV10's value. RPBE, without dispersion, has the opposite sign to r²SCAN+rVV10.", "zero_point_term_to_add_eV": {"r²SCAN+rVV10": -0.09}}, {"quantity": "reaction energy to the lowest product found", "definition": "The same equation's energy, to the lowest product of a separate search over sites and conformers, which a learned potential proposed and DFT relaxed. No path to that product was calculated. This case's series take this value. In it Si27 is bonded to P305, Si3, Si59 and Si58; P305 is bonded to H308, H307 and Si27.", "eV": {"r²SCAN+rVV10": -0.16, "HSE06-D3(BJ)": -0.26, "rev-vdW-DF2": -0.18, "RPBE": 0.2, "ωB97M-V": -0.12}, "agreement": "The slab's 4 methods with dispersion agree on the sign, and span 0.14 eV, or 88% of r²SCAN+rVV10's value. RPBE, without dispersion, has the opposite sign to r²SCAN+rVV10."}, {"quantity": "reaction energy before anything leaves", "definition": "The energy of the path's end less that of the reactants apart.", "eV": {"r²SCAN+rVV10": -0.13, "CCSD(T) on a cluster": -0.14, "HSE06-D3(BJ)": -0.27, "rev-vdW-DF2": -0.15, "RPBE": 0.38, "ωB97M-V": -0.12}, "agreement": "The slab's 4 methods with dispersion agree on the sign, and span 0.15 eV, or 115% of r²SCAN+rVV10's value. RPBE, without dispersion, has the opposite sign to r²SCAN+rVV10.", "zero_point_term_to_add_eV": {"r²SCAN+rVV10": -0.03}}, {"quantity": "desorption energy of what leaves", "definition": "The energy of the products apart less that of the path's end. It includes the surface's relaxation afterwards, and no barrier to it was searched for.", "eV": {"r²SCAN+rVV10": 0.02, "CCSD(T) on a cluster": 0.05, "HSE06-D3(BJ)": 0.06, "rev-vdW-DF2": 0.03, "RPBE": -0.09, "ωB97M-V": 0.06}, "agreement": "The slab's 4 methods with dispersion agree on the sign, and span 0.04 eV.", "zero_point_term_to_add_eV": {"r²SCAN+rVV10": -0.07}}], "rate_constants": {"about": "log₁₀ of rates in s⁻¹ over one saddle at one site, by harmonic transition-state theory. Each takes its method's energies, and r²SCAN+rVV10's quantum vibrations of the atoms that the zero-point terms cover, with those under 50 cm⁻¹ raised to that. The spread is that of the methods with dispersion. It isn't the whole error, since tunnelling, other paths, anharmonic motion and the other atoms' entropy are left out. None is given where a barrier is too low for the theory, or from a molecule that the method binds by under 3kT. They haven't been checked against measurements, and aren't rates of growth or etching.", "tables": [{"of": "From the gas over the saddle. It's for a free site and an ideal gas at 1 Torr, and holds while adsorbed molecules mostly desorb again. None is given where they would mostly fill the site.", "rates": [{"celsius": 400, "log10_per_second": {"r²SCAN+rVV10": -12.4, "CCSD(T) on a cluster": -15.1, "HSE06-D3(BJ)": -11.7, "rev-vdW-DF2": -12.0, "RPBE": -16.2, "ωB97M-V": -15.2}, "spread_in_decades": 3.5}, {"celsius": 600, "log10_per_second": {"r²SCAN+rVV10": -8.9, "CCSD(T) on a cluster": -11.0, "HSE06-D3(BJ)": -8.4, "rev-vdW-DF2": -8.6, "RPBE": -11.8, "ωB97M-V": -11.0}, "spread_in_decades": 2.6}, {"celsius": 800, "log10_per_second": {"r²SCAN+rVV10": -6.7, "CCSD(T) on a cluster": -8.3, "HSE06-D3(BJ)": -6.2, "rev-vdW-DF2": -6.4, "RPBE": -9.0, "ωB97M-V": -8.4}, "spread_in_decades": 2.2}, {"celsius": 1000, "log10_per_second": {"r²SCAN+rVV10": -5.1, "CCSD(T) on a cluster": -6.5, "HSE06-D3(BJ)": -4.7, "rev-vdW-DF2": -4.9, "RPBE": -7.1, "ωB97M-V": -6.6}, "spread_in_decades": 1.9}]}, {"of": "From the path's start over the saddle. The molecule can desorb instead, so this doesn't rank gases by how readily they react.", "rates": [{"celsius": 400, "log10_per_second": {"r²SCAN+rVV10": -4.9, "CCSD(T) on a cluster": -7.9, "HSE06-D3(BJ)": -4.8, "rev-vdW-DF2": -4.5, "RPBE": null, "ωB97M-V": -8.1}, "spread_in_decades": 3.6}, {"celsius": 600, "log10_per_second": {"r²SCAN+rVV10": null, "CCSD(T) on a cluster": null, "HSE06-D3(BJ)": -1.2, "rev-vdW-DF2": null, "RPBE": null, "ωB97M-V": -3.7}}]}]}, "states": {"about": "All of these are r²SCAN+rVV10's, unless a key names another method. An atom's number is its place in the cell, and a bonded neighbour is any atom within about 1.3 times the sum of the covalent radii, which at a saddle can be a mere contact. Energies count from the surface before the step, with any arriving gas far away. An imaginary wavenumber is from DFT's curvature along a direction that the optimiser's model gave, so its size is a lower limit. Stiff vibrations are the harmonic ones above 1300 cm⁻¹, of the atoms around the reacting bonds alone. Bader's charges are left out where their basins were doubtful, and on a slab with covalent bonds between like atoms, where their signs can mislead. Löwdin's are on another scale, and are too positive by the electrons that their orbitals miss, as their mean shows. A slab's gap and edges are those of the whole thin slab at its k-points, surface states and underside included, so they aren't the material's own. Those points omit Γ, so they can overstate even the slab's gap, and serve only to compare states. Where a molecule has no bound empty level, its LUMO is a state of its box. The dipole is the whole cell's, and is positive where its positive end is on top.", "in_order": [{"state": "the surface before the step", "is": "a minimum", "lengths_Å": {"Si27–H303": 1.5}, "stiff_vibrations_per_cm": [2137, 2161], "bonded_neighbours_Å": {"Si27": "H303 1.50, Si59 2.34, Si3 2.36, Si58 2.36", "H303": "Si27 1.50"}, "loewdin_charges_e": {"Si27": 0.14, "H303": -0.05, "mean of all atoms": 0.04}, "gap_eV": {"r²SCAN+rVV10": 1.98, "HSE06-D3(BJ)": 2.43}, "band_edges_from_the_vacuum_eV": {"r²SCAN+rVV10": {"highest_filled": -5.4, "lowest_empty": -3.42}, "HSE06-D3(BJ)": {"highest_filled": -5.65, "lowest_empty": -3.22}}, "dipole_e_Å": 0.44}, {"state": "the arriving gas", "is": "a molecule of PH₃", "lengths_Å": {"P305–H306": 1.42}, "stiff_vibrations_per_cm": [2395, 2403, 2405], "bonded_neighbours_Å": {"P305": "H306 1.42, H307 1.42, H308 1.42", "H306": "P305 1.42"}, "loewdin_charges_e": {"P305": 0.06, "H306": 0.04, "mean of all atoms": 0.05}, "homo_lumo_gap_eV": {"r²SCAN+rVV10": 6.77, "HSE06-D3(BJ)": 6.92}}, {"state": "the path's start", "is": "a minimum", "energy_eV": -0.21, "lengths_Å": {"P305–Si27": 3.85, "H306–H303": 3.12, "P305–H306": 1.42, "Si27–H303": 1.5}, "stiff_vibrations_per_cm": [2132, 2164, 2391, 2400, 2412], "bonded_neighbours_Å": {"Si27": "H303 1.50, Si59 2.35, Si3 2.36, Si58 2.36", "H303": "Si27 1.50", "P305": "H308 1.42, H307 1.42, H306 1.42", "H306": "P305 1.42"}, "loewdin_charges_e": {"Si27": 0.14, "H303": -0.07, "P305": 0.07, "H306": 0.05, "mean of all atoms": 0.04}, "gap_eV": {"r²SCAN+rVV10": 1.97, "HSE06-D3(BJ)": 2.43}, "dipole_e_Å": 0.56}, {"state": "the saddle", "is": "a saddle", "energy_eV": 1.98, "lengths_Å": {"P305–Si27": 2.28, "H306–H303": 1.33, "P305–H306": 1.5, "Si27–H303": 1.83}, "angles_deg": {"H306–P305–Si27": 82, "H303–Si27–P305": 63, "P305–H306–H303": 99, "Si27–H303–H306": 106}, "imaginary_wavenumber_per_cm": 1304, "stiff_vibrations_per_cm": [1949, 2150, 2176, 2458], "bonded_neighbours_Å": {"Si27": "H303 1.83, P305 2.28, Si3 2.35, Si58 2.38, Si59 2.43", "H303": "Si27 1.83", "P305": "H308 1.41, H307 1.45, H306 1.50, Si27 2.28", "H306": "P305 1.50"}, "loewdin_charges_e": {"Si27": 0.16, "H303": -0.17, "P305": 0.28, "H306": 0.1, "mean of all atoms": 0.04}, "gap_eV": {"r²SCAN+rVV10": 1.83, "HSE06-D3(BJ)": 2.26}, "dipole_e_Å": 0.6}, {"state": "the path's end", "is": "a minimum", "energy_eV": -0.13, "lengths_Å": {"P305–Si27": 2.28, "H306–H303": 0.74, "P305–H306": 2.94, "Si27–H303": 3.94}, "stiff_vibrations_per_cm": [2163, 2369, 2387, 4377], "bonded_neighbours_Å": {"Si27": "P305 2.28, Si3 2.34, Si59 2.34, Si58 2.37", "H303": "H306 0.74", "P305": "H307 1.42, H308 1.42, Si27 2.28", "H306": "H303 0.74"}, "loewdin_charges_e": {"Si27": 0.12, "H303": 0.02, "P305": 0.0, "H306": 0.04, "mean of all atoms": 0.04}, "gap_eV": {"r²SCAN+rVV10": 1.97, "HSE06-D3(BJ)": 2.43}, "dipole_e_Å": 0.36}, {"state": "the surface after the step", "is": "a minimum", "lengths_Å": {"P305–Si27": 2.27}, "stiff_vibrations_per_cm": [2161, 2368, 2384], "bonded_neighbours_Å": {"Si27": "P305 2.27, Si3 2.35, Si59 2.35, Si58 2.36", "P305": "H308 1.42, H307 1.42, Si27 2.27"}, "loewdin_charges_e": {"Si27": 0.12, "P305": 0.0, "mean of all atoms": 0.04}, "gap_eV": {"r²SCAN+rVV10": 1.97, "HSE06-D3(BJ)": 2.43}, "band_edges_from_the_vacuum_eV": {"r²SCAN+rVV10": {"highest_filled": -5.42, "lowest_empty": -3.45}, "HSE06-D3(BJ)": {"highest_filled": -5.68, "lowest_empty": -3.25}}, "dipole_e_Å": 0.36}, {"state": "the leaving gas", "is": "a molecule of H₂", "lengths_Å": {"H306–H303": 0.74}, "stiff_vibrations_per_cm": [4426], "bonded_neighbours_Å": {"H303": "H306 0.74", "H306": "H303 0.74"}, "loewdin_charges_e": {"H303": 0.04, "H306": 0.04, "mean of all atoms": 0.04}, "homo_lumo_gap_eV": {"r²SCAN+rVV10": 10.91, "HSE06-D3(BJ)": 11.48}}]}, "structures": {"about": "Positions in Å of the reacting groups and the atoms that hold them, with the vacuum along +z. The slab is periodic in its plane, so two bonded atoms may be printed a cell apart. The minima and saddles are r²SCAN+rVV10's.", "the path's start": "Si3 8.41 15.38 15.01; Si27 7.75 13.48 13.77; Si58 5.76 13.49 12.49; Si59 9.61 13.37 12.35; H303 7.71 12.25 14.62; P305 9.51 12.37 17.00; H306 8.29 12.10 17.68; H307 10.32 12.01 18.11; H308 9.57 11.07 16.42", "the saddle": "Si3 8.48 15.49 15.03; Si27 7.63 13.61 13.93; Si58 5.75 13.48 12.48; Si59 9.53 13.38 12.42; H303 6.45 13.60 15.32; P305 8.04 12.16 15.64; H306 7.11 13.09 16.37; H307 9.15 11.25 15.83; H308 7.04 11.18 15.50", "the path's end": "Si3 8.40 15.49 14.98; Si27 7.77 13.57 13.80; Si58 5.78 13.48 12.52; Si59 9.60 13.40 12.35; H303 5.31 13.60 16.88; P305 8.01 12.03 15.47; H306 5.92 13.27 17.14; H307 8.81 11.14 14.71; H308 6.80 11.33 15.21"}, "run_times": ["relaxations with the learned potential PET-MAD and D3(BJ) (304 atoms): 45 s on 8 vCPUs (AMD EPYC).", "search for the step's paths with the learned potential PET-MAD and D3(BJ) (308 atoms): 4,377 s on 16 vCPUs (Intel Xeon).", "r²SCAN+rVV10 relaxation in our DFT code, with the learned potential PET-MAD choosing the steps, 7 runs (304 to 308 atoms): 125 to 710 s each on 16 vCPUs (AMD EPYC, Intel Xeon).", "a run of our DFT code that needed more memory, 13 runs (304 to 308 atoms): 136 to 401 s each on 16 vCPUs (AMD EPYC, AMD EPYC 9755, Intel Xeon).", "r²SCAN+rVV10 single point in our DFT code, with a search for lower electronic states, 10 runs (304 to 308 atoms): 149 to 318 s each on 32 vCPUs (AMD EPYC, AMD EPYC 9755, Intel Xeon).", "r²SCAN+rVV10 relaxation of a molecule in our DFT code, with the learned potential PET-MAD choosing the steps, 3 runs (2 to 4 atoms): 12 to 22 s each on 8 vCPUs (AMD EPYC, Intel Xeon).", "r²SCAN+rVV10 single point of a molecule in our DFT code, with a search for lower electronic states, 2 runs (2 to 4 atoms): 16 to 49 s each on 8 vCPUs (AMD EPYC, Intel Xeon).", "r²SCAN+rVV10 search for saddles and their ends in our DFT code, with the learned potential PET-MAD choosing the steps (308 atoms): 3,037 s on 16 vCPUs (AMD EPYC).", "search for the lowest product with the learned potential PET-MAD and D3(BJ) (308 atoms): 481 s on 16 vCPUs (Intel Xeon).", "rev-vdW-DF2 single point in our DFT code, with a search for lower electronic states, 2 runs (304 to 306 atoms): 166 to 261 s each on 32 vCPUs (AMD EPYC, Intel Xeon 6975P-C).", "RPBE single point in our DFT code, with a search for lower electronic states, 2 runs (304 to 306 atoms): 192 to 536 s each on 16 vCPUs (AMD EPYC, AMD EPYC 9755).", "HSE06-D3(BJ) single point in our DFT code, with a search for lower electronic states (306 atoms): 57 s on one H100.", "ωB97M-V single point in our DFT code, with a search for lower electronic states (306 atoms): 242 s on one H100.", "rev-vdW-DF2 single point of a molecule in our DFT code, with a search for lower electronic states, 2 runs (2 to 4 atoms): 9 to 10 s each on 8 vCPUs (AMD EPYC).", "RPBE single point of a molecule in our DFT code, with a search for lower electronic states, 2 runs (2 to 4 atoms): 5 to 6 s each on 8 vCPUs (AMD EPYC).", "HSE06-D3(BJ) single point of a molecule in our DFT code, with a search for lower electronic states, 2 runs (2 to 4 atoms): 10 to 11 s each on 8 vCPUs (AMD EPYC).", "ωB97M-V single point of a molecule in our DFT code, with a search for lower electronic states, 2 runs (2 to 4 atoms): 29 s each on 8 vCPUs (AMD EPYC).", "HSE06-D3(BJ) single point in our DFT code, with a search for lower electronic states (304 atoms): 53 s on one H200.", "ωB97M-V single point in our DFT code, with a search for lower electronic states (304 atoms): 227 s on one H200.", "rev-vdW-DF2 single points on 4 structures in our DFT code, with a search for lower electronic states (308 atoms): 664 s on 32 vCPUs (AMD EPYC).", "RPBE single points on 4 structures in our DFT code, with a search for lower electronic states (308 atoms): 1,195 s on 16 vCPUs (Intel Xeon).", "HSE06-D3(BJ) single points on 4 structures in our DFT code, with a search for lower electronic states (308 atoms): 182 s on one H200.", "ωB97M-V single points on 4 structures in our DFT code, with a search for lower electronic states (308 atoms): 922 s on one H200.", "r²SCAN+rVV10 force constants by finite differences in our DFT code, 5 runs (304 to 308 atoms): 1,474 to 2,587 s each on 16 vCPUs (AMD EPYC).", "r²SCAN+rVV10 force constants by finite differences in our DFT code, 2 runs (2 to 4 atoms): 24 to 36 s each on 8 vCPUs (AMD EPYC).", "single points of a molecule or a capped cluster in HSE06-D3(BJ), ωB97M-V, r²SCAN+rVV10, in a triple-zeta basis, in our DFT code, 7 runs (2 to 18 atoms): 3 to 15 s each on 8 vCPUs (AMD EPYC).", "CCSD(T) of a molecule or a capped cluster in a triple-zeta basis, with MP2 in a quadruple-zeta one, in our DFT code, 7 runs (2 to 18 atoms): 3 to 126 s each on 8 vCPUs (AMD EPYC)."]}